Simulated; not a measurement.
{"formula": "Hf7TiO16", "space_group": "P-1", "property": "surface energy and band edges", "of": {"face": "(0 0 1)", "terminations": ["2 O, with 2 Hf at 0.60 Å, 2 O at 0.78 Å, 2 O at 0.97 Å, 2 Hf at 1.16 Å and 2 O at 1.75 Å beneath it as cut", "2 O, with HfTi at 0.61 Å beneath it as cut"]}, "method": {"name": "r²SCAN on a slab, with HSE06 for the band edges that are marked so", "program": "dft", "known_error": "In our tests on ten faces, ionisation energies were on average 0.4 eV off in HSE06 and 0.8 in r²SCAN, and up to 1.1 and 1.7 too low (MgO), and seven faces' affinities 0.3 and 0.4 eV off on average, and up to 0.9 and 1.2; the surface energy is untested."}, "notes": ["The band edges are the crystal's own, and leave out the face's states in the gap, which either side may hold.", "The cut breaks 14.5 Hf–O (2.01 to 2.23 Å) and 2.9 Ti–O (2.12 to 2.27 Å) bonds per nm², for the two new faces together.", "The slab's two sides differ, so its energy and stress are their means, and any pair of numbers is in the order of the terminations.", "The slab is bare and stoichiometric. A learned potential (PET-OMat) chose its cut and starting positions, from which r²SCAN relaxed it, with its middle held. A reconstruction may have been missed.", "The values leave out spin–orbit coupling.", "The remaining notes are on the crystal's structure and ground state.", "In a wide-gap oxide of Ti, V, Nb, Ta, Mo or W, the gap in r²SCAN is typically 0 to 15% below the measured edge of absorption, by our tests."], "caution": "Some of these results are doubtful; see the notes after them.", "values": {"mean_surface_energy_J_per_m2": 1.58, "ionisation_energy_eV": [6.8, 6.97], "electron_affinity_eV": [3.5, 3.67], "ionisation_energy_hse06_eV": [7.49, 7.68], "electron_affinity_hse06_eV": [2.92, 3.11], "filled_surface_states_above_valence_top_eV": 0.21, "mean_tensile_surface_stress_averaged_over_directions_N_per_m": 1.9, "outer_atoms_move_out_from_slab_middle_A": [{"O": 0.13}, {"O": 0.14}]}, "structure": {"cell": {"a": 8.411, "b": 8.476, "c": 9.424, "alpha": 111.07, "beta": 107.69, "gamma": 104.98}, "sites": [["Hf", "2i", 0.1209, 0.3688, 0.0363], ["Hf", "2i", 0.124, 0.8671, 0.5358], ["Hf", "2i", 0.1643, 0.1606, 0.2839], ["Hf", "2i", 0.3313, 0.8396, 0.2135], ["Hf", "2i", 0.3337, 0.3446, 0.7198], ["Hf", "2i", 0.3742, 0.1289, 0.9658], ["Hf", "2i", 0.3745, 0.6322, 0.4668], ["Ti", "2i", 0.1717, 0.6536, 0.778], ["O", "2i", 0.0878, 0.8821, 0.1413], ["O", "2i", 0.0891, 0.3914, 0.6436], ["O", "2i", 0.0993, 0.3963, 0.266], ["O", "2i", 0.1119, 0.9006, 0.7664], ["O", "2i", 0.1325, 0.0999, 0.4898], ["O", "2i", 0.1333, 0.595, 0.9847], ["O", "2i", 0.2387, 0.6975, 0.6185], ["O", "2i", 0.244, 0.2041, 0.1148], ["O", "2i", 0.2573, 0.7997, 0.391], ["O", "2i", 0.2608, 0.303, 0.8926], ["O", "2i", 0.3617, 0.8979, 0.0081], ["O", "2i", 0.3671, 0.4058, 0.5154], ["O", "2i", 0.3897, 0.1007, 0.7346], ["O", "2i", 0.3894, 0.6017, 0.2362], ["O", "2i", 0.4049, 0.6212, 0.8593], ["O", "2i", 0.4131, 0.1202, 0.3599]], "relaxed_in": "r²SCAN", "starting_structure": "an ordered model of a disordered alloy, made by putting other elements into a structure from the Materials Project or the Crystallography Open Database and relaxing it with the learned potential PET-OMat", "slab": {"atoms": 144, "thickness_A": 23.7, "surface_cell": {"a": 8.41, "b": 8.48, "gamma": 105.0}}}, "ground_state": {"method": "r²SCAN", "program": "dft", "energy_above_hull_meV_per_atom": 16, "magnetic_order": "none"}, "notes_on_the_results": {"notes": ["Another cut of this face, which the learned potential puts about as low or lower, wasn't calculated to the end or failed a check."]}, "run_times": {"this_property": ["The learned potential PET-OMat, first guess at the structure, which DFT may not use (48 atoms): 20 s on 4 vCPUs (AMD EPYC).", "The learned potential PET-OMat, screening and relaxations of candidate slabs, 4 runs: from 2.6 min (at most 128 atoms, 1 face) to 11 min (at most 200 atoms, 8 faces) on 16 vCPUs (AMD EPYC), summing to 22 min.", "r²SCAN relaxation in a fixed cell, 7 runs (4 k-points, cell with vacuum): from 83 s (96 atoms, 7 steps) to 12 min (288 atoms, 6 steps) on 16 vCPUs (AMD EPYC), summing to 29 min.", "r²SCAN single point, 14 runs: from 23 s (48 atoms, 36 k-points) to 7.4 min (288 atoms, 4 k-points, cell with vacuum) on 16 vCPUs (AMD EPYC), summing to 29 min.", "r²SCAN single point with band energies, 5 runs: from 13 s (48 atoms, 12 k-points, bands at 1 k-point) to 17 min (288 atoms, 4 k-points, bands at 14 k-points, cell with vacuum) on 16 vCPUs (AMD EPYC), summing to 28 min.", "HSE06 single point with band energies (48 atoms, 12 k-points, bands at 2 k-points): 79 s on 32 vCPUs (AMD EPYC).", "HSE06 single point, 2 runs (96 atoms, 4 k-points, cell with vacuum): 49 min to 7.4 h each on 32 vCPUs (AMD EPYC).", "Together these used 291 vCPU-hours.", "These runs were for 4 cuts of its faces together."]}}